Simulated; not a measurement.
{"formula": "Ni5Zn2Al", "space_group": "I4/mmm", "property": "orbital make-up of the electronic states", "method": {"name": "r²SCAN, with Löwdin's projections of the states", "program": "our DFT code", "known_error": "In our tests on 61 crystals, our DFT code and VASP agreed within 0.05 eV on a centre and 1 point on a share nine times in ten, but another choice of orbitals often changes a share by 10 to 60% of itself, and typically moves a centre by 0.1 eV, or by 0.3 for an early metal's d and 0.7 for a metal's p."}, "notes": ["Our DFT code projects the states on free atoms' orbitals, made orthogonal by Löwdin's method, and our own script averages over energy, so counts and shares are approximate.", "A shell's centre is the mean energy of the middle 80% of its filled states, over all its element's atoms, and its marks are the means around their 10% and 90% points. Its count includes its share of the bonds, so a formally empty shell has one too.", "In our tests against measurement (in arXiv:1505.05245 and arXiv:2007.11150), r²SCAN put the d states of Zn and Cd 1.6 to 3.2 eV too high.", "Energies are from the Fermi level, and states are counted down to −12 eV, or −17 for Zn 3d and Al 3p. A shell may have gaps between its marks, so its centre is a mean and needn't be a level. Weight in a distant band can pull a mark far out, and the centre too.", "Densities of states are of both spins, and are converged to about 5%, except beside narrow peaks and in dips. Those at the Fermi level are averaged over about 0.1 eV, so beside a steep edge they take in its tail.", "The rest of the states lies in shells that aren't named, such as most elements' outer s, or in no orbital, as between the atoms. Most metals' empty p shells aren't projected on, so their neighbours' counts and shares take in part of that weight."], "structure": {"cell": {"a": 3.738, "c": 12.897}, "sites": [["Ni", "2a", 0, 0, 0], ["Ni", "8g", 0, 0.5, 0.1234], ["Zn", "4e", 0, 0, 0.2491], ["Al", "2b", 0, 0, 0.5]], "relaxed_in": "r²SCAN", "starting_structure": "a calculated one from the Alexandria database"}, "values": {"filled_shells": {"Ni 3d": {"electrons_per_atom": 9.0, "centre_eV": -1.86, "lower_mark_eV": -3.6, "upper_mark_eV": -0.6}, "Zn 3d": {"electrons_per_atom": 10.0, "centre_eV": -7.53, "lower_mark_eV": -8.0, "upper_mark_eV": -6.8}, "Al 3p": {"electrons_per_atom": 2.6, "centre_eV": -4.19, "lower_mark_eV": -7.3, "upper_mark_eV": -1.8}}, "states_at_the_fermi_level_per_eV_per_atom": 0.54, "mean_states_per_eV_per_atom_in_ranges_from_the_fermi_level": {"−1.5 to 0 eV": 1.74, "−0.3 to 0 eV": 0.97, "0 to 0.3 eV": 0.45, "0 to 1.5 eV": 0.39}, "shares_at_the_fermi_level_percent": {"Ni 3d": 75, "Al 3p": 6, "Zn 3d": 1, "the rest": 18}, "states_at_the_fermi_level_per_eV_per_atom_of_its_element": {"Ni 3d": 0.65, "Zn 3d": 0.016, "Al 3p": 0.27}}, "ground_state": {"method": "r²SCAN", "program": "our DFT code", "energy_above_hull_meV_per_atom": 30, "magnetic_order": "none"}, "notes_on_the_results": {"notes": ["Within 1.5 eV of the Fermi level the density of states, per eV and atom and averaged over about 0.1 eV, is highest (2.89) at −1.30 eV. It stays above half of that from −2.03 to −0.68 eV, which reaches beyond those 1.5 eV. Within 1.5 eV of the Fermi level it is lowest (0.25) at the upper end of that range."]}, "run_times": {"this_property": ["Our DFT code, r²SCAN single point with density of states (8 atoms, 10×10×10 k-mesh, 18×18×18 k-mesh for the density of states): 23 s on 16 vCPUs (AMD EPYC)."]}}